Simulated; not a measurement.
{"formula": "Rb2HgSnTe4", "space_group": "I-42m", "property": "infrared spectrum", "method": {"name": "r²SCAN+rVV10, from the harmonic vibrations at Γ and the Born charges, with the response to a field in r²SCAN", "program": "dft", "known_error": "In our tests of r²SCAN on 200 measured infrared and Raman lines of 41 crystals, half of the frequencies were within 1.6% and nine in ten within 7%, soft ones worst, but no intensity was compared with a measurement."}, "notes": ["By symmetry, the optical modes are 2A1 + B1, seen in Raman spectra alone; 4B2 + 6E, seen in both Raman and infrared spectra; and 2A2, seen in neither.", "Only a few kinds of bond are examined in naming a mode's motion, so it may also stretch others.", "The lines are at their harmonic, transverse frequencies. Stability away from Γ wasn't calculated. Intensities are areas, averaged over directions and for a mole of the formula as it's written. A relative one has the largest as 100, and is null where symmetry forbids the line. Brackets give the direction of the field that is absorbed. Only the main shares of the kinetic energy are given.", "The values leave out spin–orbit coupling.", "The remaining notes are on the crystal's structure and ground state.", "Without spin–orbit coupling, a narrow gap in r²SCAN+rVV10 of a compound of Sb, Te, Hg or Tl can be too wide as well as too narrow.", "With spin–orbit coupling a gap in r²SCAN+rVV10 is usually too narrow, so it needn't be nearer the real one than the gap without."], "structure": {"cell": {"a": 8.789, "c": 7.418}, "sites": [["Rb", "4c", 0, 0.5, 0], ["Hg", "2a", 0, 0, 0], ["Sn", "2b", 0, 0, 0.5], ["Te", "8i", 0.1726, 0.1726, 0.2615]], "relaxed_in": "r²SCAN+rVV10", "starting_structure": "a measured one from the Crystallography Open Database"}, "values": {"infrared_active_lines": 10, "strongest_line_cm-1": 112, "its_intensity_km_per_mol": 282, "total_intensity_km_per_mol": 803, "highest_polar_longitudinal_frequency_cm-1": 196, "lines": [{"frequency_cm-1": 29, "symmetry": "E (⊥ c)", "relative_intensity": 0, "raman_active": true, "kinetic_energy": "Hg 49%, Te 29%, Rb 15%"}, {"frequency_cm-1": 53, "symmetry": "A2", "relative_intensity": null, "raman_active": false, "kinetic_energy": "Te 78%, Rb 22%"}, {"frequency_cm-1": 59, "symmetry": "E (⊥ c)", "relative_intensity": 2, "raman_active": true, "kinetic_energy": "Te 48%, Rb 29%, Sn 23%"}, {"frequency_cm-1": 62, "symmetry": "B2 (∥ c)", "relative_intensity": 1, "raman_active": true, "kinetic_energy": "Rb 78%, Hg 16%"}, {"frequency_cm-1": 63, "symmetry": "E (⊥ c)", "relative_intensity": 12, "raman_active": true, "kinetic_energy": "Rb 71%, Hg 17%"}, {"frequency_cm-1": 77, "symmetry": "B2 (∥ c)", "relative_intensity": 4, "raman_active": true, "kinetic_energy": "Te 47%, Hg 32%, Sn 19%"}, {"frequency_cm-1": 78, "symmetry": "B1", "relative_intensity": null, "raman_active": true, "kinetic_energy": "Te 100%"}, {"frequency_cm-1": 94, "symmetry": "E (⊥ c)", "relative_intensity": 25, "raman_active": true, "kinetic_energy": "Te 70%, Rb 17%", "motion": "stretches Hg–Te"}, {"frequency_cm-1": 100, "symmetry": "E (⊥ c)", "relative_intensity": 50, "raman_active": true, "kinetic_energy": "Rb 50%, Te 49%"}, {"frequency_cm-1": 103, "symmetry": "A1", "relative_intensity": null, "raman_active": true, "kinetic_energy": "Te 100%", "motion": "stretches Hg–Te"}, {"frequency_cm-1": 104, "symmetry": "A2", "relative_intensity": null, "raman_active": false, "kinetic_energy": "Rb 78%, Te 22%"}, {"frequency_cm-1": 112, "symmetry": "B2 (∥ c)", "relative_intensity": 100, "raman_active": true, "kinetic_energy": "Te 59%, Hg 30%", "motion": "stretches Hg–Te"}, {"frequency_cm-1": 130, "symmetry": "A1", "relative_intensity": null, "raman_active": true, "kinetic_energy": "Te 100%"}, {"frequency_cm-1": 177, "symmetry": "E (⊥ c)", "relative_intensity": 45, "raman_active": true, "kinetic_energy": "Sn 56%, Te 43%", "motion": "stretches Sn–Te"}, {"frequency_cm-1": 189, "symmetry": "B2 (∥ c)", "relative_intensity": 45, "raman_active": true, "kinetic_energy": "Sn 58%, Te 39%", "motion": "stretches Sn–Te"}]}, "ground_state": {"method": "r²SCAN+rVV10", "program": "dft", "energy_above_hull_meV_per_atom": 0, "magnetic_order": "none"}, "notes_on_the_results": {"notes": ["The Born charges, as means over directions and each element's atoms, are 1.24 for Rb, 2.62 for Hg, 2.71 for Sn and −1.95 for Te. A line's dipole needn't follow from the mean Born charges, since their principal values run from 2.02 to 3.82 for Hg, from 1.99 to 4.15 for Sn and from −2.63 to −1.43 for Te."]}, "run_times": {"this_property": ["r²SCAN+rVV10 finite-difference Γ-point phonons with their ground state (8 atoms, 5×5×5 k-mesh): 59 s on 16 vCPUs (AMD EPYC).", "r²SCAN DFPT permittivity and Born charges with their ground state (8 atoms, 5×5×5 k-mesh, further k-points of its own for the field's response): 29 s on 16 vCPUs (AMD EPYC).", "Together these used 23 vCPU-minutes."]}}